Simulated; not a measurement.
{"formula": "SrSeO4", "space_group": "P2_1/c", "property": "an insulator's quasiparticle gap, with spin–orbit coupling", "method": {"name": "G₀W₀ with spin–orbit coupling, starting from the crystal as relaxed in r²SCAN", "program": "dft", "run_in": "G₀W₀ with spin–orbit coupling", "as_run": ["G₀W₀ from r²SCAN, by the DFT code, on the structure that r²SCAN relaxed in the DFT code, with the screening's full dependence on frequency and without phonons. Each band edge is then moved as spin–orbit coupling moves it in r²SCAN."], "by_quantity": ["band gap, least direct gap: G₀W₀ from r²SCAN, plus r²SCAN's shift by spin–orbit coupling"], "in_general": "One step of many-body perturbation theory corrects the band edges, usually r²SCAN's. With elements beyond Ni, each then moves as spin–orbit coupling moves it in r²SCAN. Excitons and phonons are left out. On 23 heavy-atom crystals it missed measured gaps by 0.2 eV on average and 0.9 at worst, mostly too wide. Beyond those, CsF's was 0.8 too narrow. Copper's filled d levels make gaps about 1 eV too narrow, probably partly because our basis is incomplete. The DFT code calculates the quasiparticle levels, and r²SCAN's with and without the coupling. Our own scripts extrapolate the first in plane waves and k-points, interpolate them onto the crystal's denser bands, and add the coupling's effect.", "caveats": ["No parameter was fitted to measurement, but r²SCAN is G₀W₀'s usual start here because it came nearest to measured gaps in tests, which may have included this crystal."]}, "notes": ["G₀W₀ from r²SCAN, by the DFT code, on the structure that r²SCAN relaxed in the DFT code, with the screening's full dependence on frequency and without phonons. Each band edge is then moved as spin–orbit coupling moves it in r²SCAN."], "caution": "Some of these results are doubtful; see the notes after them.", "structure": {"cell": {"a": 6.871, "b": 7.355, "c": 8.665, "beta": 127.03}, "sites": [["Sr", "4e", 0.1787, 0.1567, 0.2795], ["Se", "4e", 0.3085, 0.665, 0.1935], ["O", "4e", 0.1165, 0.6621, 0.6148], ["O", "4e", 0.1913, 0.5047, 0.2469], ["O", "4e", 0.3287, 0.6099, 0.0194], ["O", "4e", 0.4108, 0.2152, 0.1241]], "relaxed_in": "r²SCAN", "starting_structure": "a measured one from the Crystallography Open Database"}, "values": {"band_gap_by_G₀W₀_plus_r²SCAN's_shift_by_spin–orbit_coupling_in_eV": 7.39, "least_direct_gap_by_G₀W₀_plus_r²SCAN's_shift_by_spin–orbit_coupling_in_eV": 7.42, "excess_of_the_least_direct_gap_over_the_band_gap_by_G₀W₀_plus_r²SCAN's_shift_by_spin–orbit_coupling_in_eV": 0.03}, "notes_on_the_results": {"notes": ["Band gap in G₀W₀, with spin–orbit coupling: 7.39 eV, indirect, from the zone-boundary point k = (0.5, 0, 0) to Γ. The least direct gap is 7.42 eV, at Γ. Other k-points, in another valley or along a flat band, lie so near an edge in energy that whether the gap is direct is too close to tell. Taken at face value, the valence band is 0.03 eV lower at Γ than at the zone-boundary point k = (0.5, 0, 0). Here k is in the reciprocal axes of the conventional cell. Without the coupling the band gap is 7.39 eV. The steps and the error that follow are of that gap.", "In r²SCAN, G₀W₀'s two edge states lie 4.67 eV apart. With bare exact exchange in place of r²SCAN's exchange and correlation they would lie 15.1 eV apart, so screening takes back 7.7 eV. The quasiparticles' weights Z are 0.79 at the top and 0.84 at the bottom.", "Convergence: 20 k-points, with the screening and the empty bands cut off at 100 eV, give an unconverged 7.19 eV. Extrapolating the mesh, from 8 and 20 points, changes that by −0.01 eV. Extrapolating the basis, by runs with harder PAW files and cutoffs of up to 260 eV on a coarser mesh, and by a remainder that is fitted to higher cutoffs in small cells, changes it by +0.22 eV. An edge lies between the mesh's points, where the correction is interpolated. The numerical error is about ±0.07 eV, mostly from the basis."], "on_the_method": {"caveats": ["An edge lies between the mesh's points, where the correction is interpolated. The numerical error is about ±0.07 eV, mostly from the basis."], "uncertainty_of_the_calculation": {"band gap": "0.07 eV"}}}, "run_times": {"this_calculation": ["G₀W₀@r²SCAN quasiparticle energies with their ground state, 4 runs (24 atoms): from 14 s (2 k-points, 894 bands, 100 eV screening cutoff) to 70 s (2×2×2 k-mesh, 894 bands, 100 eV screening cutoff) on 4 vCPUs (AMD EPYC), summing to 3.0 min.", "G₀W₀@r²SCAN quasiparticle energies with their ground state, 2 runs (24 atoms): 35 s (20 k-points, 894 bands, 100 eV screening cutoff) and 1.9 min (2 k-points, 3,428 bands, 260 eV screening cutoff) on 16 vCPUs.", "r²SCAN single point with band energies (24 atoms, 36 k-points, bands at 5 k-points): 12 s on 4 vCPUs (AMD EPYC).", "r²SCAN+SOC single point with band energies (24 atoms, 36 k-points, with a search for the band edges over many further k-points): 43 s on 16 vCPUs (Intel Xeon).", "Together these used 64 vCPU-minutes."]}}